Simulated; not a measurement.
{"material": "La(111) on MoO₂(100) (tugarinovite structure)", "family": "metal films on ceramics with which they would react", "design": {"metal": "La(111)", "substrate": "MoO2(100)"}, "interface": "La(111) on MoO₂(100) (tugarinovite structure)", "metal_structure": "fcc", "model": "A clean film on a clean face, at 0 K. It is strained to a common cell with at least six of its atoms to a layer, and never to a smaller one or a multiple of that, even where the two lattices match, so it usually meets the face at many different sites. The work of adhesion is the work to part them, or twice the metal's surface energy if that is less. The contact angle follows from it by the Young–Dupré equation.", "method": "r²SCAN+rVV10 with PAW at 450 eV, in the DFT code. The learned potential PET-MAD searched for the face's reconstruction and the film's placing, and DFT relaxed the lowest that it found, with the ceramic's lower half held and the film's outer layers rigid. There is no dipole correction. Each material's crystal and surface energy, and an insulator's band edges, were calculated once beforehand, and aren't among this design's timed runs.", "check_against_measurements": {"summary": "This method failed its check. On 45 pairs that would react, changes in the work of adhesion were 1.3 J/m² from those of liquid drops, mostly read at second hand, where 0.45 was allowed and predicting none gives 0.94. Under half of the large changes had the right sign. The drops' works were divided by 0.78, for temperature. A real drop lies on the products of its reaction, while this film lies on the unreacted crystal. The angle was not scored, and the height and any barrier are unchecked.", "properties": {}}, "known_limit": "There is no Hubbard U, and no spin unless the metal is a magnet, so the oxide's metal ions at the cut face may be poorly described.", "caution": "Some of these results are doubtful; see the notes after them.", "work_of_adhesion_J_per_m2": 1.7, "work_to_part_J_per_m2": 2.68, "work_to_part_before_sides_relax_J_per_m2": 3.76, "work_to_part_by_PET_MAD_J_per_m2": 2.28, "given_back_as_sides_relax_J_per_m2": {"film": 0.41, "ceramic": 0.67}, "contact_angle_degrees": 0, "metal_surface_energy_J_per_m2": 0.85, "ceramic_surface_energy_mean_of_both_faces_J_per_m2": 1.7, "first_layer_above_highest_ceramic_atom_angstrom": 1.37, "first_layer_to_nearest_ceramic_atom": {"La–O": {"least_angstrom": 2.28, "mean_angstrom": 2.4, "film_atoms": 9, "film_atoms_near_the_least": 8, "near_means_within_angstrom": 0.35}, "La–Mo": {"least_angstrom": 2.92, "mean_angstrom": 3.23, "film_atoms": 9, "film_atoms_near_the_least": 4, "near_means_within_angstrom": 0.35}}, "in_the_top_angstrom_of_a_cell_of_the_bare_face": "2 O and 2 Mo", "area_angstrom2": 109.4, "film_principal_strains": [0.0139, 0.0123], "angle_as_laid_between_film_shortest_in_plane_bond_and_face_shortest_repeat_degrees": 30.0, "k_mesh": [3, 3, 1], "crystals": ["MoO₂ is indexed in P21/c, with a = 5.522 Å, b = 4.864 Å, c = 5.625 Å, β = 120.2°, as DFT relaxed it. It started from the Materials Project's entry mp-559140, which PET-MAD relaxed first."], "structure_relaxed_by_PET_MAD": {"cell_angstrom": [[9.727, 5.625, 0.0], [-9.727, 5.625, 0.0], [0.0, 0.0, 30.143]], "elements": ["O", "O", "O", "O", "O", "O", "O", "O", "Mo", "Mo", "Mo", "Mo", "Mo", "Mo", "Mo", "Mo", "O", "O", "O", "O", "O", "O", "O", "O", "O", "O", "O", "O", "O", "O", "O", "O", "Mo", "Mo", "Mo", "Mo", "Mo", "Mo", "Mo", "Mo", "O", "O", "O", "O", "O", "O", "O", "O", "O", "O", "O", "O", "O", "O", "O", "O", "Mo", "Mo", "Mo", "Mo", "Mo", "Mo", "Mo", "Mo", "O", "O", "O", "O", "O", "O", "O", "O", "O", "O", "O", "O", "O", "O", "O", "O", "Mo", "Mo", "Mo", "Mo", "Mo", "Mo", "Mo", "Mo", "O", "O", "O", "O", "O", "O", "O", "O", "La", "La", "La", "La", "La", "La", "La", "La", "La", "La", "La", "La", "La", "La", "La", "La", "La", "La", "La", "La", "La", "La", "La", "La", "La", "La", "La", "La", "La", "La", "La", "La", "La", "La", "La", "La"], "positions_angstrom": [[-3.515, 7.728, 5.5], [1.348, 2.103, 5.5], [1.348, 7.728, 5.5], [-3.515, 2.103, 5.5], [5.947, 4.915, 5.5], [1.083, 4.915, 5.5], [1.083, 10.54, 5.5], [-3.781, 4.915, 5.5], [-2.582, 9.349, 6.249], [2.281, 3.724, 6.249], [2.281, 9.349, 6.249], [-2.582, 3.724, 6.249], [-4.713, 6.536, 6.249], [0.151, 0.911, 6.249], [0.151, 6.536, 6.249], [5.014, 6.536, 6.249], [-1.074, 8.073, 6.699], [3.79, 2.448, 6.699], [3.79, 8.073, 6.699], [-1.074, 2.448, 6.699], [8.369, 5.261, 6.699], [3.506, 5.261, 6.699], [-6.222, 5.261, 6.699], [-1.358, 5.261, 6.699], [-3.494, 8.911, 7.858], [1.37, 3.286, 7.858], [1.37, 8.911, 7.858], [-3.494, 3.286, 7.858], [-3.802, 6.098, 7.859], [-8.666, 6.098, 7.859], [1.062, 6.098, 7.859], [5.925, 6.098, 7.859], [7.369, 4.856, 8.401], [2.506, 4.856, 8.401], [-7.222, 4.856, 8.401], [-2.358, 4.856, 8.401], [-0.074, 7.669, 8.402], [-4.938, 7.669, 8.402], [4.79, 7.669, 8.402], [-0.074, 2.043, 8.402], [-0.953, 9.342, 9.159], [3.911, 3.716, 9.159], [-5.816, 3.716, 9.159], [-0.953, 3.716, 9.159], [-1.479, 6.529, 9.159], [-6.343, 6.529, 9.159], [3.384, 6.529, 9.159], [-1.479, 0.904, 9.159], [6.349, 4.873, 10.226], [1.479, 4.872, 10.186], [-8.236, 4.861, 10.22], [-3.386, 4.844, 10.239], [-3.919, 7.678, 10.214], [0.955, 2.062, 10.201], [0.952, 7.691, 10.184], [5.788, 7.666, 10.244], [-2.502, 6.528, 10.989], [-7.329, 6.54, 10.964], [2.391, 6.545, 10.922], [7.247, 6.557, 11.013], [4.915, 3.738, 10.981], [0.037, 3.74, 10.948], [0.036, 9.339, 10.952], [-4.819, 3.729, 11.045], [8.629, 5.286, 11.495], [3.804, 5.319, 11.524], [-5.935, 5.304, 11.59], [-1.098, 5.295, 11.556], [-1.361, 8.102, 11.505], [3.548, 2.468, 11.521], [3.475, 8.143, 11.52], [-1.37, 2.52, 11.496], [-3.524, 6.12, 12.845], [-8.395, 6.174, 12.691], [1.337, 6.134, 12.56], [6.269, 6.158, 12.928], [-3.837, 8.944, 12.789], [1.084, 3.351, 12.63], [1.023, 8.926, 12.793], [-3.833, 3.273, 12.844], [-2.375, 7.691, 13.157], [2.441, 2.12, 13.116], [2.461, 7.625, 13.117], [-2.239, 2.07, 13.23], [-0.051, 10.513, 13.115], [4.775, 4.887, 13.193], [-4.994, 4.845, 13.291], [-0.007, 4.909, 13.118], [-0.886, 6.577, 14.033], [-6.16, 6.337, 14.319], [3.462, 6.257, 14.157], [-0.818, 0.939, 14.259], [-1.403, 9.298, 14.066], [3.47, 3.605, 14.06], [-6.314, 3.539, 14.264], [-1.346, 3.736, 14.113], [-0.767, 13.982, 16.168], [4.012, 10.306, 16.51], [5.07, 18.916, 15.092], [1.396, 11.755, 15.437], [10.071, 13.773, 15.289], [2.608, 16.092, 15.87], [7.276, 16.46, 15.434], [7.218, 11.089, 15.395], [5.011, 13.55, 15.321], [-0.61, 16.26, 18.642], [5.462, 12.121, 18.981], [-3.661, 14.053, 18.708], [2.358, 13.932, 18.385], [1.921, 10.127, 18.882], [2.607, 18.128, 18.655], [-0.962, 12.248, 18.88], [8.325, 13.839, 18.582], [5.193, 16.027, 18.678], [10.662, 13.531, 21.623], [7.419, 15.406, 21.623], [7.419, 11.656, 21.623], [4.177, 17.281, 21.623], [4.177, 13.531, 21.623], [4.177, 9.781, 21.623], [0.934, 15.406, 21.623], [0.934, 11.656, 21.623], [-2.308, 13.531, 21.623], [-1.228, 15.406, 24.643], [5.257, 11.656, 24.643], [5.257, 19.156, 24.643], [2.015, 13.531, 24.643], [11.742, 15.406, 24.643], [2.015, 17.281, 24.643], [8.5, 17.281, 24.643], [8.5, 13.531, 24.643], [5.257, 15.406, 24.643]]}, "structure_relaxed_by_DFT": {"cell_angstrom": [[9.727, 5.625, 0.0], [-9.727, 5.625, 0.0], [0.0, 0.0, 30.143]], "elements": ["O", "O", "O", "O", "O", "O", "O", "O", "Mo", "Mo", "Mo", "Mo", "Mo", "Mo", "Mo", "Mo", "O", "O", "O", "O", "O", "O", "O", "O", "O", "O", "O", "O", "O", "O", "O", "O", "Mo", "Mo", "Mo", "Mo", "Mo", "Mo", "Mo", "Mo", "O", "O", "O", "O", "O", "O", "O", "O", "O", "O", "O", "O", "O", "O", "O", "O", "Mo", "Mo", "Mo", "Mo", "Mo", "Mo", "Mo", "Mo", "O", "O", "O", "O", "O", "O", "O", "O", "O", "O", "O", "O", "O", "O", "O", "O", "Mo", "Mo", "Mo", "Mo", "Mo", "Mo", "Mo", "Mo", "O", "O", "O", "O", "O", "O", "O", "O", "La", "La", "La", "La", "La", "La", "La", "La", "La", "La", "La", "La", "La", "La", "La", "La", "La", "La", "La", "La", "La", "La", "La", "La", "La", "La", "La", "La", "La", "La", "La", "La", "La", "La", "La", "La"], "positions_angstrom": [[-3.515, 7.728, 5.5], [1.348, 2.103, 5.5], [1.348, 7.728, 5.5], [-3.515, 2.103, 5.5], [5.947, 4.915, 5.5], [1.083, 4.915, 5.5], [1.083, 10.54, 5.5], [-3.781, 4.915, 5.5], [-2.582, 9.349, 6.249], [2.281, 3.724, 6.249], [2.281, 9.349, 6.249], [-2.582, 3.724, 6.249], [-4.713, 6.536, 6.249], [0.151, 0.911, 6.249], [0.151, 6.536, 6.249], [5.014, 6.536, 6.249], [-1.074, 8.073, 6.699], [3.79, 2.448, 6.699], [3.79, 8.073, 6.699], [-1.074, 2.448, 6.699], [8.369, 5.261, 6.699], [3.506, 5.261, 6.699], [-6.222, 5.261, 6.699], [-1.358, 5.261, 6.699], [-3.494, 8.911, 7.858], [1.37, 3.286, 7.858], [1.37, 8.911, 7.858], [-3.494, 3.286, 7.858], [-3.802, 6.098, 7.859], [-8.666, 6.098, 7.859], [1.062, 6.098, 7.859], [5.925, 6.098, 7.859], [7.369, 4.856, 8.401], [2.506, 4.856, 8.401], [-7.222, 4.856, 8.401], [-2.358, 4.856, 8.401], [-0.074, 7.669, 8.402], [-4.938, 7.669, 8.402], [4.79, 7.669, 8.402], [-0.074, 2.043, 8.402], [-0.953, 9.342, 9.159], [3.911, 3.716, 9.159], [-5.816, 3.716, 9.159], [-0.953, 3.716, 9.159], [-1.479, 6.529, 9.159], [-6.343, 6.529, 9.159], [3.384, 6.529, 9.159], [-1.479, 0.904, 9.159], [6.362, 4.875, 10.22], [1.492, 4.877, 10.197], [-8.229, 4.865, 10.218], [-3.38, 4.842, 10.243], [-3.929, 7.672, 10.215], [0.945, 2.066, 10.206], [0.956, 7.675, 10.205], [5.79, 7.671, 10.241], [-2.495, 6.528, 10.977], [-7.33, 6.55, 10.97], [2.406, 6.559, 10.966], [7.273, 6.566, 10.993], [4.907, 3.741, 10.964], [0.038, 3.756, 10.948], [0.032, 9.34, 10.948], [-4.839, 3.73, 11.018], [8.657, 5.321, 11.483], [3.812, 5.33, 11.496], [-5.929, 5.319, 11.592], [-1.055, 5.333, 11.525], [-1.37, 8.12, 11.482], [3.532, 2.485, 11.519], [3.463, 8.155, 11.542], [-1.362, 2.521, 11.532], [-3.483, 6.05, 12.761], [-8.367, 6.136, 12.654], [1.396, 6.102, 12.612], [6.305, 6.086, 12.74], [-3.861, 8.882, 12.699], [1.073, 3.344, 12.598], [1.025, 8.901, 12.694], [-3.849, 3.245, 12.735], [-2.417, 7.68, 13.121], [2.422, 2.121, 13.103], [2.453, 7.653, 13.189], [-2.36, 2.072, 13.196], [-0.034, 10.488, 13.105], [4.843, 4.884, 13.136], [-4.963, 4.811, 13.243], [-0.026, 4.883, 13.132], [-0.917, 6.564, 13.92], [-6.035, 6.405, 14.173], [3.75, 6.372, 13.928], [-0.862, 0.877, 14.154], [-1.458, 9.294, 13.866], [3.435, 3.668, 13.929], [-6.272, 3.612, 14.218], [-1.396, 3.712, 13.972], [-0.853, 13.844, 16.017], [4.174, 10.377, 16.578], [4.909, 18.887, 15.43], [1.556, 11.503, 15.332], [9.932, 13.79, 15.286], [2.392, 16.224, 15.525], [7.382, 16.332, 15.44], [7.271, 11.1, 15.329], [4.913, 13.656, 15.361], [-1.045, 16.165, 18.653], [5.48, 12.395, 18.986], [-4.134, 13.87, 18.962], [2.242, 13.828, 18.38], [1.857, 10.279, 18.899], [2.261, 18.163, 18.513], [-1.028, 12.236, 18.996], [8.307, 14.018, 18.623], [4.931, 15.962, 18.601], [10.638, 13.64, 21.785], [7.396, 15.515, 21.785], [7.396, 11.765, 21.785], [4.154, 17.39, 21.785], [4.154, 13.64, 21.785], [4.154, 9.89, 21.785], [0.911, 15.515, 21.785], [0.911, 11.765, 21.785], [-2.331, 13.64, 21.785], [-1.25, 15.515, 24.805], [5.234, 11.765, 24.805], [5.234, 19.265, 24.805], [1.992, 13.64, 24.805], [11.719, 15.515, 24.805], [1.992, 17.39, 24.805], [8.477, 17.39, 24.805], [8.477, 13.64, 24.805], [5.234, 15.515, 24.805]]}, "work_of_adhesion_is_capped": "The calculated work to part is larger than the metal's own work of cohesion, so the work of adhesion is the latter. The work to part is the interface's, and a margin of under about 0.1 J/m² doesn't settle which would break first.", "notes_on_the_results": {"warnings": ["The first layer's atoms have moved sideways against one another by 0.9 Å in rms, so that layer has turned or rearranged under the rest of the film, and the results are for that structure. In PET-MAD this placing takes 2.28 J/m² to part, against a median of 2.25 for all 16.", "The ceramic's top, from which the height is taken, is at its highest O, and 0.34 Å above the bare face's. Of the atoms in its outer 1 Å, 3 of 8 O have risen by 0.28 to 0.34 Å and 1 of 8 Mo has risen by 0.12 Å. The rest have kept their heights within 0.1 Å.", "By PET-MAD's energies of known phases, these two would react, by 1.51 eV an atom. This is their contact before any new phase has grown."]}, "run_times": ["search of a film's placings with PET-MAD (132 atoms): 128 s on 16 vCPUs (Intel Xeon).", "r²SCAN+rVV10 relaxation of a slab, 6 runs (36 to 132 atoms): 39 to 4,576 s each on 16 vCPUs (AMD EPYC, Intel Xeon)."]}